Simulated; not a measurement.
{"formula": "PrSeF", "space_group": "P4/nmm", "property": "electric field gradients and quadrupole couplings", "method": {"name": "r²SCAN", "program": "our DFT code", "known_error": "In our tests on 74 crystals, 83 quadrupole couplings of various elements lay typically 10% from the measured ones, and within 25% four times in five, though small ones can be far off."}, "notes": ["The gradients are for atoms at rest. Vzz is the tensor's principal value of largest size.", "The remaining notes are on the crystal's structure and ground state.", "Pr is calculated as trivalent, with its 4f electrons held in the core, so their moment and levels are left out. Its PAW file is pslibrary's, regenerated with an added f projector that was set by agreement with VASP.", "Pr's filled 4f level can really lie above the anions' bands, and narrow the gap greatly.", "The gap in r²SCAN is typically 20 to 30% too narrow, by our tests."], "caution": "The crystal's structure or ground state is in some doubt; see the notes after the results.", "structure": {"origin_choice": 2, "cell": {"a": 4.085, "c": 7.183}, "sites": [["Pr", "2c", 0.25, 0.25, 0.2173], ["Se", "2c", 0.25, 0.25, 0.6483], ["F", "2a", 0.75, 0.25, 0]], "relaxed_in": "r²SCAN", "starting_structure": "a calculated one, made by putting other elements into a structure from the Materials Project or the Crystallography Open Database and relaxing it with the learned potential PET-OMat"}, "values": {"sites": {"Pr": {"Vzz_1e21_V_per_m2": null}, "Se": {"Vzz_1e21_V_per_m2": -4.52, "asymmetry": 0.0}, "F": {"Vzz_1e21_V_per_m2": 0.4, "asymmetry": 0.0, "Vzz_axis": "along c"}}}, "ground_state": {"method": "r²SCAN", "program": "our DFT code", "energy_above_hull_meV_per_atom": 0, "magnetic_order_without_4f_moments": "none"}, "notes_on_the_results": {"notes": ["In 10²¹ V/m², Vzz comes out as +4.62 (asymmetry 0.00) at Pr. That isn't given as a value, since the 4f electrons are frozen as a round shell, which leaves out their own gradient.", "By Löwdin's projections, F's p orbital along the axis of Vzz holds 1.87 electrons, and the two across it 1.88 each on average. These counts move charge from anions to cations, so they compare only between sites with like neighbours, and to about 0.03 electron. In our tests an imbalance of under 0.2 electron followed the gradient poorly.", "The remaining notes are on the crystal's structure and ground state.", "Only estimates put some other structures of this formula higher, so one may still be lower. They rest partly on a stored DFT result in VASP's r²SCAN+D4, shifted by a fit to the scale of our DFT code's r²SCAN, and partly on a structure that a learned potential relaxed, and DFT didn't."]}, "run_times": {"this_property": ["Our DFT code, r²SCAN single point with electric field gradients (6 atoms, 300 k-points): 7 s on 4 vCPUs (Intel Xeon).", "Our DFT code, r²SCAN single point (6 atoms, 300 k-points): 9 s on 4 vCPUs (Intel Xeon).", "Together these used 64 vCPU-seconds."]}}